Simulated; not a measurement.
{"formula": "Au5Cd8", "space_group": "I-43m", "property": "relaxed structure and formation energy", "method": {"name": "r²SCAN", "program": "dft", "known_error": "On alloys and other crystals with few anions or none in our tests, it missed measured formation enthalpies by 0.05 eV per atom and volumes by 1.5% on average. Its competing phases and elements may have used any of our builds. Put on one zero, their energies agreed within 0.13 meV per atom in nine of ten, but about one magnetic run in fifty ended in another state."}, "notes": ["A learned potential took the relaxation's first steps, and DFT finished it. No distortion of lower symmetry was looked for, except any that an order of spins or orbitals brings, so the crystal may be unstable against one.", "The values with spin–orbit coupling rest on a further run, with no atom moved. All the others leave it out.", "The hull is built from a list of measured and predicted phases of these elements, in the same method. Most of those were relaxed by a learned potential and then loosely by DFT, which in a few left the potential's cell as it was.", "In our tests the cohesive energies of 22 transition metals missed by 0.4 eV per atom on average, and a compound carries its elements' errors in proportion.", "The states at the Fermi level are averaged over about 0.1 eV.", "A label such as Au1 counts that element's sites, in the structure's order.", "The formation energy is relative to fcc Au and hcp Cd.", "Our list of phases has no other structure of this formula, so none was compared."], "values": {"formation_energy_eV_per_atom": -0.164, "energy_above_hull_meV_per_atom": 48, "cohesive_energy_eV_per_atom": 2.14, "band_gap_eV": 0.0, "states_at_fermi_level_per_eV_per_atom": 0.14, "unenhanced_sommerfeld_coefficient_mJ_per_K2_per_mol_of_atoms": 0.33, "density_g_per_cm3": 12.51, "volume_Å3_per_atom": 19.24, "magnetic_order": "none", "formation_energy_with_spin_orbit_eV_per_atom": -0.166, "band_gap_with_spin_orbit_eV": 0.0, "states_at_fermi_level_with_spin_orbit_per_eV_per_atom": 0.14, "dimensions_of_bonding": 3, "is_polar": false, "nearest_neighbours_Å": {"Au–Au": 2.83, "Au–Cd": 2.85}, "neighbours": {"Au1": "9 Cd (3 at 2.87, 3 at 2.88 and 3 at 3.01 Å) and 3 Au at 3.09 Å [distorted icosahedron]", "Au2": "3 Au (1 at 2.83 and 2 at 3.09 Å) and 10 Cd at 2.85 to 3.19 Å", "Cd1": "6 Au (3 at 2.93 and 3 at 3.01 Å) and 6 Cd (3 at 2.98 and 3 at 3.07 Å) [icosahedron]", "Cd2": "6 Au at 2.85 to 3.19 Å and 5 Cd (4 at 2.97 and 1 at 2.98 Å)"}, "lowest_mixture_of_other_formulas": [{"formula": "Au3Cd5", "space_group": "I4/mcm", "share_of_atoms": 0.615, "formation_energy_eV_per_atom": -0.209, "structure_is_from": "the Materials Project"}, {"formula": "Au2Cd3", "space_group": "P-3m1", "share_of_atoms": 0.385, "formation_energy_eV_per_atom": -0.216, "structure_is_from": "Alexandria"}], "energy_above_that_mixture_meV_per_atom": 48}, "structure": {"cell": {"a": 10.001}, "sites": [["Au", "8c", 0.1763, 0.1763, 0.1763], ["Au", "12e", 0.3586, 0, 0], ["Cd", "8c", 0.3914, 0.3914, 0.3914], ["Cd", "24g", 0.1868, 0.1868, 0.4642]], "relaxed_in": "r²SCAN", "before_relaxation": {"source": "a calculated one from the Materials Project", "space_group": "I-43m", "cell": {"a": 10.02}, "sites": [["Au", "8c", 0.1755, 0.1755, 0.1755], ["Au", "12e", 0.3592, 0, 0], ["Cd", "8c", 0.3912, 0.3912, 0.3912], ["Cd", "24g", 0.1868, 0.1868, 0.4635]]}}, "notes_on_the_results": {"notes": ["The relaxed crystal is itself among the listed phases, one from the Materials Project, and the Materials Project or the COD lists a sample in its space group.", "No lower state came from starting with parallel spins."]}, "run_times": {"relaxation_and_ground_state": ["r²SCAN single point, 5 runs (26 atoms): from 19 s (4×4×4 k-mesh, light settings) to 98 s (6×6×6 k-mesh) on 4 vCPUs, summing to 4.1 min.", "r²SCAN relaxation (26 atoms, 5×5×5 k-mesh, 5 steps): 78 s on 4 vCPUs (Intel Xeon 6975P-C).", "r²SCAN single point with band energies (26 atoms, 5×5×5 k-mesh, bands at 29 k-points): 2.0 min on 4 vCPUs (Intel Xeon Platinum 8488C).", "r²SCAN single point with density of states (26 atoms, 32 k-points, 256-point k-mesh for the density of states): 92 s on 4 vCPUs (Intel Xeon Platinum 8488C).", "r²SCAN+SOC single point with density of states (26 atoms, 32 k-points, 256-point k-mesh for the density of states): 4.8 min on 4 vCPUs (Intel Xeon 6975P-C).", "Together these used 55 vCPU-minutes."]}}